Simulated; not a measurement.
{"formula": "ZnGeAs2", "space_group": "I-42d", "property": "point defect", "of": {"defect": "V on Zn's site"}, "method": {"name": "HSE06 supercell at one k-point, with the atoms held where r²SCAN left them after a search in PBEsol, and corrected for its size", "program": "VASP 6.6.1, with our DFT code for the band gap and the permittivities, our DFT code for the step to the valence-band top, and pydefect 0.10.1 for the correction", "known_error": "Twelve levels of V to Ni in five semiconductors, none an oxide or halide, lay 0.2 eV too near the valence band on average and up to 0.75. Any check of this hybrid's levels against measurement, here or in the notes, used r²SCAN's step from the supercell's highest filled level to the valence-band top. None was repeated with the hybrid's own step, which is used here. That step is calculated in our DFT code, and is taken to be the same in VASP."}, "notes": ["Charges from +3 to −3 were calculated, in a supercell of 48 atoms whose images lie 10.6 Å apart. There, at one k-point, VASP relaxed 33 defect structures with PBEsol, and then, with r²SCAN, the best at each charge that the defect held. A relaxation stops, often at its first step in the second functional, once it is predicted to gain under 4 meV more in the first or 8 meV in the second, and that gain is counted. One that runs out of steps may have up to 50 meV left. The size correction (after Kumagai and Oba) uses a static permittivity of 15.0 to 15.5 by axis.", "Where V has a partly filled d or f shell, its levels are less sure, since its structures and spins are r²SCAN's, and a hybrid too can misplace such a shell.", "Only the nearest neighbours are listed, so longer bonds may be left out."], "caution": "The crystal's structure or ground state is in some doubt; see the notes after the results.", "values": {"host_band_gap_eV": 1.03, "stable_charges": [1, 0], "transition_levels": [{"charges": "+1/0", "above_valence_band_eV": 0.51, "below_conduction_band_eV": 0.52}]}, "structure": {"cell": {"a": 5.672, "c": 11.203}, "sites": [["Zn", "4a", 0, 0, 0], ["Ge", "4b", 0, 0, 0.5], ["As", "8d", 0.2509, 0.25, 0.125]], "relaxed_in": "r²SCAN", "starting_structure": "a measured one from the Crystallography Open Database"}, "ground_state": {"method": "r²SCAN", "program": "our DFT code", "energy_above_hull_meV_per_atom": 0, "magnetic_order": "none"}, "notes_on_the_results": {"notes": ["VASP then ran HSE06 on three of the defect's structures and on the perfect cell, with the atoms held. Those are the states that were stable in r²SCAN or might become so, and the hybrid hasn't tested any other charge. The valence-band top is the perfect cell's highest level, moved by HSE06's own step from its k-point to the true top, and the gap of 1.0 eV is HSE06's by our DFT code. The step from the perfect cell's highest filled level to the valence-band top is 0.32 eV, by two HSE06 runs in our DFT code on r²SCAN's structures: the perfect supercell at its one k-point, and the crystal's own cell on a k-mesh. Having only one k-point shifts that level, usually downwards through the exact exchange, and counting the step from it cancels that error.", "As the Fermi level rises through the gap, the defect's charge goes from +1 to 0. (+1/0) lies 0.51 eV above the valence-band top and 0.52 eV below the conduction-band bottom. No negative state was found to be stable in the gap (though the crossing (0/−1) lies only 0.42 eV inside the conduction band).", "Counting from the valence-band top, the study from r²SCAN's energies, in the same gap, has (+1/0) at 0.62 eV.", "At a charge of +1, with two unpaired electrons and 88% of the atoms' spin on one V, it has 4 As at 2.47 Å, where Zn had 4 As at 2.45 Å. At a charge of 0, with three unpaired electrons and 89% of the atoms' spin on one V, it has 4 As at 2.47 to 2.49 Å, where Zn had 4 As at 2.45 Å.", "The remaining notes are on the crystal's structure and ground state.", "Only estimates put some other structures of this formula higher, so one may still be lower. They rest partly on a stored DFT result in our DFT code's r²SCAN+rVV10, shifted by a fit to the scale of our DFT code's r²SCAN, and partly on a structure that a learned potential relaxed, and DFT didn't.", "At its size, the gap in r²SCAN is typically 20 to 40% too narrow, by our tests, and can be under half the real one."]}, "run_times": {"this_property": ["Our DFT code, r²SCAN single point (8 atoms, 75 k-points): 9 s on 4 vCPUs (AMD EPYC).", "Our DFT code, HSE06 single point with band energies (8 atoms, 75 k-points, bands at 2 k-points): 41 s on 16 vCPUs (AMD EPYC).", "Our DFT code, r²SCAN single point with band energies (8 atoms, 5×5×5 k-mesh, bands at 4 k-points): 22 s on 4 vCPUs (AMD EPYC).", "Our DFT code, r²SCAN DFPT Γ-point phonons, permittivity and Born charges with their ground state (8 atoms, 200 k-points, 4,320-point k-mesh for the field's response in a reduced basis): 29 min on 32 vCPUs (Intel Xeon).", "pydefect, finite-size charge corrections, 39 runs: 2 to 3 s each on 4 vCPUs (AMD EPYC), summing to 93 s.", "Its runs, timed or not, include those on the perfect crystal, and the semilocal search for the defect's structures."]}}